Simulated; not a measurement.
{"material": "amorphous Al₇₁B₂₉ oxide", "nominal_atomic_percent": {"Al": 28.4, "B": 11.6, "O": 60.0}, "how_its_cells_were_made": "The learned potential PET-MAD-S 1.6 cooled 6 melts of about 100 atoms (starting temperature 3400 to 3700 K) at 93 to 100 K/ps, with its pressure corrected to DFT's, to 45% of their starting temperature, and then to 300 K in a few ps. VASP, in r²SCAN+rVV10 without spin, then relaxed each glass's atoms and volume at 0 K. Springs kept the hot anions from pairing. So fast a quench leaves more disorder than a real glass has, and the composition may really crystallise or unmix.", "cell": "Number 1 of 6. One cell's values scatter about the glass's.", "atoms_in_the_cell": {"Al": 28, "B": 12, "O": 60}, "structure": {"method": "A learned potential's quench, last relaxed in r²SCAN+rVV10 by our DFT code.", "cubic_cell_side_angstrom": 10.26, "positions_angstrom": {"Al": [[5.05, 7.89, 1.11], [6.42, 5.05, 5.62], [2.42, 4.24, 10.22], [9.91, 1.1, 3.96], [7.85, 9.13, 2.74], [1.74, 2.39, 5.24], [9.33, 2.05, 6.84], [0.09, 8.2, 3.57], [8.46, 0.8, 9.68], [5.44, 1.47, 8.79], [6.11, 6.39, 8.85], [2.03, 7.04, 1.69], [0.8, 4.57, 7.42], [5.52, 7.98, 4.95], [1.4, 6.87, 8.81], [0.2, 7.31, 6.42], [1.21, 5.3, 4.42], [2.82, 9.7, 2.23], [10.15, 8.5, 0.94], [0.39, 9.87, 8.58], [5.82, 0.08, 1.11], [9.58, 3.81, 0.94], [4.05, 3.25, 4.27], [2.05, 2.44, 2.14], [4.18, 9.49, 6.76], [7.16, 2.67, 4.14], [4.43, 0.64, 4.19], [5.12, 3.02, 1.39]], "B": [[5.87, 9.27, 9.1], [7.85, 1.88, 1.96], [6.94, 2.68, 6.94], [5.0, 5.67, 3.38], [4.38, 5.36, 0.86], [8.87, 4.54, 3.65], [7.85, 7.48, 5.06], [4.03, 6.89, 7.45], [2.11, 9.35, 5.21], [8.92, 5.47, 8.79], [2.87, 2.56, 7.98], [2.21, 1.18, 9.95]], "O": [[6.85, 6.75, 5.72], [3.01, 7.31, 8.23], [9.18, 7.3, 5.13], [4.31, 4.1, 0.15], [0.96, 7.29, 0.22], [8.9, 4.62, 2.31], [5.03, 5.04, 2.17], [1.17, 1.77, 3.43], [7.58, 4.42, 4.34], [9.36, 9.77, 3.72], [4.5, 0.2, 2.45], [5.2, 6.37, 0.21], [9.41, 4.82, 9.86], [6.42, 8.64, 1.82], [5.16, 9.71, 5.26], [1.19, 6.6, 3.22], [3.42, 8.1, 1.73], [0.19, 1.51, 5.61], [2.35, 3.97, 4.46], [9.65, 9.72, 10.11], [2.52, 9.82, 6.41], [1.99, 3.05, 7.03], [5.01, 7.0, 3.56], [5.17, 10.1, 8.06], [9.65, 3.61, 7.36], [6.19, 3.74, 6.64], [0.56, 8.31, 7.85], [1.92, 0.19, 9.11], [6.75, 2.81, 2.13], [5.54, 2.13, 4.29], [8.72, 2.14, 0.73], [6.89, 0.02, 9.68], [9.44, 0.85, 8.14], [6.97, 2.13, 8.18], [2.94, 5.66, 1.03], [4.9, 9.21, 10.2], [7.76, 2.12, 5.92], [4.33, 7.73, 6.34], [1.78, 5.07, 8.84], [9.92, 6.11, 7.96], [1.04, 8.48, 5.14], [1.24, 5.86, 6.12], [9.95, 4.47, 4.44], [4.12, 2.2, 7.84], [1.14, 3.57, 1.13], [6.39, 8.08, 8.65], [7.23, 8.43, 4.31], [2.77, 9.73, 4.05], [1.14, 8.93, 2.16], [2.29, 0.99, 1.06], [3.7, 2.88, 2.5], [5.2, 1.64, 0.28], [4.97, 4.84, 4.52], [3.35, 1.78, 5.04], [7.6, 5.61, 8.53], [7.41, 0.51, 1.96], [9.08, 7.91, 2.18], [4.91, 5.88, 7.66], [8.6, 2.06, 3.28], [2.36, 2.49, 9.38]]}}, "density": {"method": "The volume that VASP's r²SCAN+rVV10 gave after the learned potential's quench.", "known_error": "It was 4% from the measured density (root mean square) in 45 oxide glasses and dense films.", "g_per_cm3": 2.84}, "thermal_conductivity": {"method": "Calculated by the harmonic theory of Allen and Feldman, in r²SCAN+rVV10 without spin, by our plane-wave PAW DFT code. That relaxed the cell's atoms again at its volume, to 0.003 eV/Å, and found its force constants by perturbation theory, at 500 eV and Γ. They were interpolated to 4×4×4 wavevectors, with the long-ranged forces of the Born charges. A mode's diffusivity sums its couplings to the others by the heat flux, and we gave that sum's delta function a Gaussian's standard deviation of 1.7 meV, which is four spacings of the lower half of the modes. The modes have Bose–Einstein statistics, and the structure is frozen at every temperature. Anharmonicity, the long free paths of sound waves, any electrons' heat and a film's interfaces are left out.", "known_error": "It usually reads low, and it failed its check on films. For about 55 bulk oxide glasses at room temperature, it gave a median 0.8 of the measured value, and 0.65 to 1.1 for eight in ten. About a quarter of those were measured as diffusivities, which we multiplied by our own heat capacities. For 19 oxide and nitride films the median was 0.8 too, but that range was 0.5 to 1.6, and it predicted the changes between one laboratory's films no better than assuming none. In–Zn and In–Ga–Zn oxides read 0.45 to 0.75, and no oxide of Hf or Zr could be checked. Other temperatures are nearly unchecked, and the cold values can be much lower still, as Si₃N₄'s was at 100 K.", "at_300_k_w_per_m_k": 1.2, "along_x_y_and_z_at_300_k_w_per_m_k": [1.23, 1.17, 1.21], "by_temperature_w_per_m_k": {"100 K": 0.497, "150 K": 0.758, "200 K": 0.953, "250 K": 1.1, "300 K": 1.2, "400 K": 1.34, "500 K": 1.42, "600 K": 1.47}}, "dielectric_response": {"method": "Perturbation theory in r²SCAN+rVV10 by our DFT code, on a shifted 2×2×2 mesh, with the ions' part from the harmonic modes at Γ. One soft mode can dominate that part in a cell.", "known_error": "These weren't themselves checked against measurements. In 356 oxide cells both constants were a median 2% above those of a method in VASP, whose static constant erred by about 25% against measured oxides. That one was 1.6 to 1.8 times too high for five of nine films with much La or Zr, and only 0.4 to 0.6 of the four highest measured constants, those of Nb₂O₅, SrTa₂O₆, LaLuO₃ and a bismuth borate.", "electronic_dielectric_constant": 2.63, "static_dielectric_constant": 7.71, "mean_born_charges_e": {"Al": 2.78, "B": 2.22, "O": -1.74}}, "run_times": ["r²SCAN+rVV10 relaxation, perturbation theory with a field and Allen–Feldman sums in our DFT code (100 atoms): 326 s on 16 vCPUs (AMD EPYC)."]}